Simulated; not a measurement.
{"title": "Electromigration: the electrons' wind on Si as it jumps into a vacancy of TiSi2", "method": "Plane-wave PAW DFT, at 570 eV with a Fermi–Dirac smearing of 0.1 eV and no spin–orbit coupling, in a cell of 96 sites at the cold lattice. r²SCAN relaxed this named jump's ends, from shaken starts, and its path, by a nudged elastic band of five images that also tried three routes to the side, and searched its start and top for lower electronic states. Other routes through the crystal weren't searched here. On a spline through that band, and with no further relaxation, 9 images (half of them by symmetry) gave self-consistent Hamiltonians on 4×4×4 k-points, which the program projected on s, p and d orbitals on 2×2×2. The highest energy is that of a parabola through the top three. The wind is from our own script, and not from that program. It sets each Hamiltonian into the infinite crystal, solves for the scattered waves at the Fermi level (broadened by 0.06 eV) to all orders, fills them as a current would with one relaxation time for all, and sums their work on the atom and its yielding neighbours. Between images it interpolates the Hamiltonians by a cubic, and takes more points of that wherever the force peaks. PBEsol, RPBE and LAK take the same path, scaled to each one's own volume of the crystal, and start from the same spin state. This is a jump in the bulk, whereas atoms in a thin line mostly move along its boundaries and faces. LAK's energies aren't given.", "our tests": "From cells of 64 sites to ones of 108 or 125, r²SCAN's K changed by 1 to 11% for the own atoms of Al, Cu and Mo, by 9 µΩ·cm (over half of a value near zero) for Rh's, and by 40% for Ni in NiAl. From about 100 sites to twice as many, it changed by 7% for that jump and by 4% for one of Al in CuAl2. Twice as many images changed it by 2% or less for Mn in Cu and Nb in Al3Nb, by 3 and 12 µΩ·cm (17% and nearly all, of values near zero) for Ir in IrAl and Rh in RhSi, and by 6 to 48% for Co in Cu, Rh, Ir, W and Co2Si, whose electronic state seems to switch on the way. A band of 11 images changed it by at most 5% in five crooked jumps, and twice the broadening raised Mo's by 11%. On unrelaxed jumps in PBEsol, a rough second route through the program's own linear response gave the force at the top within about 15% in Cu and Al and 35% in Mo. The single relaxation time is untested, and matters most where electrons and holes nearly cancel.", "lab check": "This method missed its lab check. Against 14 firmly measured effective charges times resistivities, nearly all in noble or simple metals, the main method had the wrong sign in 1 (sodium, whose cold cell distorted), and erred by a factor of 1.7 on average, with a wrong sign counted as tenfold. Against 14 less certain ones it had the wrong sign in 4, and the factor was 3.3. In transition metals its sign was wrong in 3 of 4. Most measurements include the direct force, and laboratories differ severalfold. We found none for Ru, Mo, Rh, Ir, W or a compound.", "host": {"formula": "TiSi2", "structure": "C54", "space group": "Fddd (70)", "a, b and c in r²SCAN, Å": [4.779, 8.229, 8.523]}, "jump": {"sites": "from the Si site to another", "length, Å": 2.52, "in units of a, b and c": [0.25, 0.07, 0.25], "its path, in r²SCAN": "With its copies this jump leads only along chains. By itself it then carries matter only that way, so K along the jump needn't be that of the drift."}, "result": {"about": "K is the current's work over the whole jump, divided by the jump's length, the charge e and the current density. It's negative where the atom is pushed along the electrons' flow, towards the anode, and K over the metal's resistivity is the wind's part of this jump's effective charge Z*. The field's direct force isn't in it. An element's measured Z* combines all the jumps that carry it through the crystal, and a solute's also has the flow of vacancies around it.", "the wind's coefficient K, in µΩ·cm, for a current along the jump": {"r²SCAN": -40, "PBEsol": -32, "RPBE": -43, "LAK": -50}, "K with the Fermi level 0.05 eV lower and higher, in r²SCAN": [-47, -40], "direction": "As calculated, with the current along the jump, the wind pushes it along the electrons' flow in each method, and their range is 44% of their mean. K's real sign may be the opposite, since this method often had the wrong sign against the few, uncertain measurements in transition metals.", "K for other currents, over the jump's length in their direction, in r²SCAN": {"along a": -353, "along c": 76}, "the size of its mean force at 10 MA/cm², in r²SCAN, eV/µm": 0.04, "the highest energy over the start, with no current, eV": {"r²SCAN": 0.75, "PBEsol": 0.74, "RPBE": 0.67}, "rates": {"about": "The common logarithm of (kT/h) exp(−E/kT), per second, for this jump once the vacancy is there, with the highest energy as E. The prefactor is assumed, so it may be a power of ten or two off. In our tests, larger cells changed such barriers by up to 7%, or by up to about 2.5 powers of ten at 105 °C.", "105 °C": {"r²SCAN": 2.9, "PBEsol": 3.0, "RPBE": 4.0}, "400 °C": {"r²SCAN": 7.5, "PBEsol": 7.6, "RPBE": 8.1}}}, "along the path, in r²SCAN": {"the atom's progress along the jump at each image, Å": [-0.01, 0.29, 0.61, 0.93, 1.26, 1.58, 1.91, 2.23, 2.53], "energy at each image, eV": [0.0, 0.16, 0.46, 0.68, 0.75, 0.68, 0.46, 0.16, 0.0], "K in each stretch between images, µΩ·cm": [134, 81, -93, -261, -260, -93, 81, 134], "its nearest atoms in r²SCAN, Å": {"at the start": ["1 Si at 2.49", "1 Ti at 2.55", "1 Ti at 2.57", "1 Si at 2.62", "1 Ti at 2.71", "1 Ti at 2.74", "1 Si at 2.75", "1 Ti at 2.79", "1 Si at 2.80"], "at the top": ["2 Ti at 2.44", "2 Si at 2.62", "2 Si at 2.65"]}, "the whole defect's resistivity, µΩ·cm per at.%": {"by our script, with Ziman's formula, along the jump": {"at the start": 31.7, "at the middle image": 39.9}, "at the start, as a mean over directions": {"by that formula": 29.0, "by the program's own solver, in r²SCAN": 28.5}}}, "series": ["The electrons' wind on the host atoms in conductors for wiring"], "structures, in r²SCAN": {"crystal": {"primitive vectors, Å": [[2.3894, 4.1146, 0.0], [-2.3894, 4.1146, 0.0], [2.3894, 0.0, 4.2614]], "atoms, Å": ["Ti 1.1947 6.172 2.1307", "Ti 0 4.1146 0", "Si 1.1947 0.7206 2.1307", "Si 1.1947 3.394 2.1307", "Si 0 1.3367 0", "Si 0 6.8926 0"], "supercell, in primitive vectors": [[0, 2, 2], [-2, 0, 2], [1, -3, 0]]}, "the jump's two sites, Å": [[1.1947, 0.7206, 2.1307], [2.3894, 1.3367, 4.2614]], "the atom and its nearest at the start, from its first site": ["Si 0.001 0.016 -0.014", "Si -1.183 0.607 -2.122", "Ti 1.192 -0.729 -2.144", "Ti -1.211 -0.719 2.128", "Si 0.02 2.633 0.016", "Ti 2.372 1.317 0.002", "Ti -2.399 1.346 -0.002", "Si 2.359 -1.402 0.027", "Ti -0.002 -2.772 0.007", "Si -2.39 -1.435 -0.001", "Si -1.134 2.016 2.117", "Si 1.195 -1.99 2.131", "Si 1.197 2.057 -2.142", "Si -1.196 -2.059 -2.128", "Ti -1.187 3.389 -2.123", "Ti 1.195 3.411 2.131", "Si 3.58 0.614 -2.125", "Si -3.586 0.618 2.132", "Ti -3.584 -0.728 -2.131", "Ti 3.6 -0.72 2.134"], "the atom and its nearest at the top, from its first site": ["Si 0.597 0.308 1.065", "Ti -1.277 -0.775 2.202", "Ti 2.471 1.391 -0.071", "Si 0.035 2.619 -0.037", "Si 1.159 -2.003 2.168", "Si -1.166 1.994 2.109", "Si 2.36 -1.378 0.021", "Ti -0.003 -2.757 0.022", "Ti 1.197 3.373 2.109", "Ti -2.394 1.326 -0.01", "Ti 3.589 -0.71 2.141", "Ti 0.022 1.294 4.234", "Ti 1.173 -0.678 -2.104", "Si -2.369 -1.421 0.012", "Si 3.564 2.038 2.119", "Si 1.19 2.044 -2.147", "Si 0.005 -1.428 4.278", "Si -1.205 0.608 -2.164", "Si 2.4 0.008 4.295", "Si -1.176 -2.002 -2.098", "Si 2.371 2.618 4.228"]}, "run_times": ["r²SCAN relaxation of the perfect crystal (6 atoms): 26 s on 8 vCPUs (AMD EPYC).", "r²SCAN relaxations and nudged elastic band in the DFT code (95 atoms): 1,515 s on 16 vCPUs (AMD EPYC).", "r²SCAN single points along a jump, with their models in local orbitals, in the DFT code (95 atoms): 2,378 s on 16 vCPUs (Intel Xeon 6975P-C).", "PBEsol stresses of the perfect crystal, for its volume, in the DFT code (6 atoms): 46 s on 8 vCPUs (AMD EPYC).", "PBEsol single points along a jump, with their models in local orbitals, in the DFT code (95 atoms): 4,104 s on 16 vCPUs (Intel Xeon).", "RPBE stresses of the perfect crystal, for its volume, in the DFT code (6 atoms): 32 s on 8 vCPUs (AMD EPYC).", "RPBE single points along a jump, with their models in local orbitals, in the DFT code (95 atoms): 1,764 s on 16 vCPUs (Intel Xeon 6975P-C).", "LAK stresses of the perfect crystal, for its volume, in the DFT code (6 atoms): 49 s on 8 vCPUs (AMD EPYC).", "LAK single points along a jump, with their models in local orbitals, in the DFT code (95 atoms): 2,202 s on 16 vCPUs (Intel Xeon).", "r²SCAN residual resistivity in the DFT code (95 atoms): 160 s on 16 vCPUs (AMD EPYC)."]}